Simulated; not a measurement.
{"formula": "BaCa2MgSi2O8", "space_group": "P-3", "property": "point defect", "of": {"defect": "K on Ba's site"}, "method": {"name": "r²SCAN supercell at one k-point, searched from several starting structures in PBEsol, relaxed in VASP, given its energies by single points in our DFT code, corrected for its size, and set against HSE06's band edges", "program": "VASP 6.6.1 for the supercells' structures, with our DFT code for their energies, our DFT code for the band edges and the permittivity, and pydefect 0.10.1 for the correction", "known_error": "Twenty-four acceptors' levels were 0.26 eV from measured ones on average, and mostly too deep, and localised holes were up to 0.8 eV too deep; formation energies were 0.5 eV off for Schottky and Frenkel pairs, nearly all in halides, and a like calculation of neutral oxygen vacancies was 0.8 eV off. All those tests but the oxygen vacancies' had VASP's energies for the supercells, and not our DFT code's. The cells weren't relaxed again in our DFT code, which would usually change the energies only slightly. A capture's relaxation and emission peak are more sensitive to that."}, "notes": ["Charges from +1 to −1 were calculated, in a supercell of 112 atoms whose images lie 10.9 Å apart. There, at one mean-value k-point, away from Γ, VASP relaxed twelve defect structures with PBEsol, and then, with r²SCAN, the best at each charge that the defect held. A relaxation stops, often at its first step in the second functional, once it is predicted to gain under 4 meV more in the first or 8 meV in the second, and that gain is counted. One that runs out of steps may have up to 50 meV left. The size correction (after Kumagai and Oba) uses a static permittivity of 10.2 to 13.8 by axis.", "The remaining notes are on the crystal's structure and ground state.", "The gap in r²SCAN is typically 20 to 30% too narrow, by our tests."], "caution": "Some of these results are doubtful; see the notes after them.", "structure": {"cell": {"a": 5.425, "c": 6.8}, "sites": [["Ba", "1a", 0, 0, 0], ["Ca", "2d", "1/3", "2/3", 0.3407], ["Mg", "1b", 0, 0, 0.5], ["Si", "2d", "1/3", "2/3", 0.7727], ["O", "2d", "1/3", "2/3", 0.0085], ["O", "6g", 0.1163, 0.3544, 0.6752]], "relaxed_in": "r²SCAN", "starting_structure": "a measured one from the Crystallography Open Database"}, "values": {"host_band_gap_eV": 6.93, "stable_charges": [0, -1], "further_charges_may_be_stable": true, "transition_levels": [{"charges": "0/-1", "above_valence_band_eV": 1.44, "below_conduction_band_eV": 5.5, "kind": "hole localised at the defect"}], "formation_energy_with_fermi_level_at_valence_band_top_eV": {"0": 1.33, "-1": 2.76}, "formation_energy_with_fermi_level_in_mid_gap_eV": -0.7, "growth_for_these_energies": {"favours_the_defect": "most", "chemical_potentials_from_elements_at_0_K_eV": {"K": -2.24, "Ba": -5.58}, "in_equilibrium_with": ["O₂ gas at 1000 K and 1 bar", "solid CaMgSiO₄ from the Materials Project", "solid K₂Ca₆Si₄O₁₅ from OQMD", "solid K₂Ca₃Si₃O₁₀ from the Materials Project", "solid K₂MgSiO₄ from the Materials Project"]}, "unpaired_electrons": {"0": 1, "-1": 0}, "capture_of_a_carrier": {"charge_before": 0, "captures": "electron", "zero_phonon_line_eV": 5.5, "relaxation_energy_eV": 1.6, "mean_phonon_energy_meV": 65, "huang_rhys_factor": 24.6, "classical_barrier_to_nonradiative_capture_eV": 2.38, "emission_peak_if_radiative_eV": 3.9, "emission_width_at_300_K_eV": 0.82}}, "ground_state": {"method": "r²SCAN", "program": "our DFT code", "energy_above_hull_meV_per_atom": 0, "magnetic_order": "none"}, "notes_on_the_results": {"notes": ["Aligned by the mean electrostatic potential, HSE06's valence-band top lies 0.79 eV below r²SCAN's, and its conduction-band bottom 0.15 eV above r²SCAN's, whose gap is 5.99 eV with the supercell's settings. Unless it is said below, a deep level stays put while those edges move, so its depth changes by that edge's shift.", "The formation energies and levels are from single points in our DFT code with r²SCAN, at the same k-point, on the structures that VASP relaxed: the perfect cell's and the defect's at charges of +1, 0 and −1, and also as the trapped hole distorts it. The elements' energies are our DFT code's too, as the chemical potentials are. The structures, the spins, the orbitals that decide which states count and the relaxation that follows a capture are VASP's. So are r²SCAN's own gap and band edges above, and the energy by which the perfect crystal traps a carrier, which therefore compares only roughly with the energies here.", "At the level (0/−1) the hole is localised on a pair of O that were 3.06 Å apart. Its energy is taken from the orbital that it empties, in the distorted cell with that orbital filled, since r²SCAN would spread it out, and moves with the valence-band top from r²SCAN to HSE06. It isn't known whether the defect can turn positive, since no starting structure put a second hole into the first one's distortion.", "At a charge of −1, it has 12 O at 2.82 to 3.22 Å and 2 Mg at 3.35 Å, where Ba had 12 O at 2.79 to 3.13 Å and 2 Mg at 3.40 Å. At a charge of 0 the defect has the localised hole. It is shared by two O, which close from 3.06 to 2.42 Å and hold 48% and 42% of its orbital.", "At a charge of 0 the defect can capture an electron from the conduction-band bottom, which frees 5.50 eV. The atoms then move, by 4.0 amu^½ Å in mass-weighted distance, and give 1.60 eV to phonons, so the emission peaks at 3.90 eV. Of that relaxation, 0.42 eV is the correction for the cell's size, mostly for the ions' polarisation beyond it. The motion and its forces are only those within the cell. By the forces that set off that motion, the phonons' mean energy is 65 meV, and so the Huang–Rhys factor is 25. That makes the band 0.76 eV wide at half its height in the cold, and 0.82 eV at 300 K. The two states' parabolas cross 2.4 eV up, which is the classical barrier to capture without light. Any error in HSE06's gap passes into these energies. Stiff modes rule the phonons' mean energy, so the Huang–Rhys factor is a lower bound. In our tests in GaN, this method's emission peaks were 0.15 to 0.9 eV too low.", "By this method a hole also traps itself in the perfect crystal, by 1.03 eV, so no more than the rest of its depth binds it to the defect.", "O₂ is taken as no richer than at 1000 K and 1 bar, and all else is at 0 K. With the Fermi level less than 4.17 eV below the conduction-band bottom its energy is below zero, so it would form until it had pushed the Fermi level back.", "Only the nearest neighbours are listed, so longer bonds may be left out. HSE06 often makes so wide a gap too narrow, by a few tenths of an eV or, in the widest, by over 2 eV, so levels may lie further from one edge or both than is given, and one just inside the true gap may be missed. The edges' error also passes into the formation energies of charged states, and of those with a shallow or localised carrier.", "The remaining notes are on the crystal's structure and ground state.", "Learned potentials relaxed some other structures of this formula and put them higher, and DFT didn't calculate them, so one may still be lower."]}, "run_times": {"this_property": ["Our DFT code, r²SCAN single point, 6 runs: from 8 s (14 atoms, 72 k-points) to 1.7 min (112 atoms, 1 k-point, spin-polarised, charged cell) on 4 vCPUs, summing to 5.3 min.", "Our DFT code, HSE06 single point with band energies (14 atoms, 36 k-points, bands at 1 k-point): 34 s on 16 vCPUs (AMD EPYC).", "Our DFT code, r²SCAN single point with band energies, 2 runs (14 atoms, 135 k-points): 8 s (bands at 4 k-points) and 12 s (bands at 18 k-points) on 4 vCPUs.", "Our DFT code, r²SCAN DFPT Γ-point phonons, permittivity and Born charges with their ground state (14 atoms, 72 k-points, further k-points of its own for the field's response): 18 s on 16 vCPUs (AMD EPYC).", "pydefect, finite-size charge corrections, 18 runs: 2 to 4 s each on 4 vCPUs (AMD EPYC), summing to 54 s.", "Its runs, timed or not, include those on the perfect crystal, and any on an element, but not those behind its hull of competing phases."]}}